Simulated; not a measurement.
{"formula": "Ba2ZrF8", "space_group": "Pnma", "property": "relaxed structure and formation energy", "method": {"name": "r²SCAN", "program": "dft", "known_error": "On oxides and halides in our tests, it missed measured formation enthalpies by 0.07 eV per atom and volumes by 1% on average. Its competing phases and elements may have used one too. Put on one zero, their energies agreed within 0.13 meV per atom in nine of ten, but about one magnetic run in fifty ended in another state."}, "notes": ["A learned potential took the relaxation's first steps, and DFT finished it. No distortion of lower symmetry was looked for, except any that an order of spins or orbitals brings, so the crystal may be unstable against one.", "The hull is built from a list of measured and predicted phases of these elements, in the same method. Most of those were relaxed by a learned potential and then loosely by DFT, which in a few left the potential's cell as it was.", "In our tests the cohesive energies of 22 transition metals missed by 0.4 eV per atom on average, and a compound carries its elements' errors in proportion.", "A label such as Ba1 counts that element's sites, in the structure's order.", "The formation energy is relative to bcc Ba, ω-Zr (lower in r²SCAN than its usual form) and F₂ molecules.", "Our list of phases has no other structure of this formula, so none was compared.", "The gap of a halide in r²SCAN is typically 25 to 35% too narrow, by our tests."], "structure": {"cell": {"a": 9.696, "b": 5.609, "c": 11.921}, "sites": [["Ba", "4c", 0.0547, 0.25, 0.1604], ["Ba", "4c", 0.1389, 0.25, 0.5585], ["Zr", "4c", 0.2574, 0.25, 0.8586], ["F", "4c", 0.3524, 0.25, 0.0254], ["F", "4c", 0.3649, 0.25, 0.692], ["F", "8d", 0.0923, 0.0115, 0.363], ["F", "8d", 0.1428, 0.0153, 0.9621], ["F", "8d", 0.1575, 0.0103, 0.7539]], "relaxed_in": "r²SCAN", "before_relaxation": {"source": "a calculated one from the Materials Project", "space_group": "Pnma", "cell": {"a": 9.672, "b": 5.617, "c": 11.963}, "sites": [["Ba", "4c", 0.0572, 0.25, 0.1608], ["Ba", "4c", 0.1394, 0.25, 0.5581], ["Zr", "4c", 0.257, 0.25, 0.8585], ["F", "4c", 0.351, 0.25, 0.0256], ["F", "4c", 0.3667, 0.25, 0.6927], ["F", "8d", 0.0916, 0.0107, 0.3635], ["F", "8d", 0.1418, 0.0149, 0.9611], ["F", "8d", 0.1588, 0.009, 0.7536]]}}, "values": {"formation_energy_eV_per_atom": -4.216, "energy_above_hull_meV_per_atom": 0, "cohesive_energy_eV_per_atom": 5.74, "band_gap_eV": 6.91, "gap_is_direct": true, "least_direct_gap_eV": 6.91, "density_g_per_cm3": 5.31, "volume_Å3_per_atom": 14.73, "magnetic_order": "none", "dimensions_of_bonding": 3, "is_polar": false, "nearest_neighbours_Å": {"Zr–F": 2.07, "Ba–F": 2.7}, "neighbours": {"Ba1": "13 F (10 at 2.72 to 2.94 and 3 at 3.30 to 3.34 Å)", "Ba2": "12 F at 2.70 to 2.95 Å [BaF₁₂ cuboctahedron]", "Zr": "8 F at 2.07 to 2.24 Å", "F1": "1 Zr at 2.19 Å and 4 Ba (2 at 2.83, 1 at 2.95 and 1 at 3.30 Å)", "F2, F3 and F4": "1 Zr at 2.07 to 2.24 Å and 3 Ba at 2.71 to 2.94 Å", "F5": "1 Zr at 2.07 Å and 3 Ba (1 at 2.70, 1 at 2.72 and 1 at 3.34 Å)"}, "shortest_distances_of_other_pairs_Å": {"Ba–Zr": 3.76}, "lowest_mixture_of_other_formulas": [{"formula": "Ba3ZrF10", "space_group": "Cmcm", "share_of_atoms": 0.636, "formation_energy_eV_per_atom": -4.206, "structure_is_from": "the Materials Project"}, {"formula": "BaZrF6", "space_group": "P2_1/c", "share_of_atoms": 0.364, "formation_energy_eV_per_atom": -4.173, "structure_is_from": "the Materials Project"}], "energy_above_that_mixture_meV_per_atom": -22}, "notes_on_the_results": {"notes": ["Through its 13 F, Ba1 shares faces with 2 Ba and 3 Zr, edges with 8 Ba and 2 Zr, and corners with 3 Ba. Through its 12 F, Ba2 shares faces with 4 Ba and 4 Zr, edges with 4 Ba, and corners with 3 Ba. Through its 8 F, Zr shares faces with 7 Ba, and edges with 2 Ba.", "The relaxed crystal is itself among the listed phases, one from the Materials Project, and the Materials Project or the COD lists a sample in its space group.", "No moments survive from a start with parallel spins.", "The band gap is direct, at a point near k = (0, 0, 0.22). The conduction bands are as low at Γ, to within 0.01 eV. Here k is in the reciprocal axes of the conventional cell."]}, "run_times": {"relaxation_and_ground_state": ["The learned potential PET-MAD, first guess at the structure, which DFT may not use (44 atoms): 10 s on 4 vCPUs (Intel Xeon).", "r²SCAN single point, 2 runs (44 atoms): 14 s (60 k-points) and 26 s (16 k-points, spin-polarised) on 16 vCPUs.", "r²SCAN relaxation (44 atoms, 16 k-points, 5 steps): 37 s on 4 vCPUs (Intel Xeon 6975P-C).", "r²SCAN single point with band energies, 2 runs (44 atoms, 16 k-points): 25 s (bands at 54 k-points) and 26 s (bands at 22 k-points) on 16 vCPUs (AMD EPYC).", "Together these used 27 vCPU-minutes."]}}